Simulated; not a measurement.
{"formula": "Bi4V2O11", "space_group": "C2", "property": "Bader charges", "method": {"name": "r²SCAN, with Bader's analysis of the density", "program": "our DFT code", "known_error": "In our tests on over 100 crystals, our DFT code's and VASP's mean charges of an element differed by 0.01 e in the median, and by about 0.3 e at most, in perchlorates, where our DFT code's match a calculation with all the electrons."}, "notes": ["Sites are numbered by element in the order of the structure's list, and are given only where an element's atoms differ by 0.05 e or more.", "A Bader charge is not an oxidation state: in a salt it's usually smaller, and in an alloy it also counts how the atoms share the space.", "Our own script averages the atoms' charges, and gives any maximum of the density on a bond between two like atoms of a non-metal or metalloid to those atoms.", "The values leave out spin–orbit coupling.", "The remaining notes are on the crystal's structure and ground state.", "The gap in r²SCAN is typically 20 to 30% too narrow, by our tests."], "caution": "The crystal's structure or ground state is in some doubt; see the notes after the results.", "structure": {"cell": {"a": 15.273, "b": 5.555, "c": 11.066, "beta": 90.24}, "sites": [["Bi", "4c", 0.1644, 0, 0.2597], ["Bi", "4c", 0.163, 0.5507, 0.5011], ["Bi", "4c", 0.1675, 0.5872, 0.9893], ["Bi", "4c", 0.1767, 0.0032, 0.7467], ["V", "2a", 0, 0.0439, 0], ["V", "2b", 0, 0.0742, 0.5], ["V", "4c", 0.0067, 0.514, 0.2226], ["O", "4c", 0.0087, 0.2366, 0.3708], ["O", "4c", 0.0221, 0.2429, 0.1213], ["O", "4c", 0.0268, 0.7195, 0.1131], ["O", "4c", 0.0863, 0.6207, 0.3171], ["O", "4c", 0.0969, 0.9175, 0.5192], ["O", "4c", 0.0985, 0.5746, 0.7418], ["O", "4c", 0.1083, 0.9646, 0.9603], ["O", "4c", 0.2412, 0.2724, 0.1312], ["O", "4c", 0.2438, 0.263, 0.3742], ["O", "4c", 0.2402, 0.7685, 0.1317], ["O", "4c", 0.2466, 0.7624, 0.3769]], "relaxed_in": "r²SCAN", "starting_structure": "a calculated one from the Alexandria database"}, "values": {"mean_charges_e": {"Bi": 2.0, "V": 2.28, "O": -1.14}, "charges_of_unlike_sites_e": {"Bi1": 2.01, "Bi2": 2.03, "Bi3": 1.97, "Bi4": 2.0, "V1": 2.34, "V2": 2.24, "V3": 2.27, "O1": -1.11, "O2": -1.1, "O3": -1.05, "O4": -1.08, "O5": -1.15, "O6": -1.06, "O7": -1.09, "O8": -1.23, "O9": -1.23, "O10": -1.23, "O11": -1.23}, "mean_basin_volumes_Å3": {"Bi": 18.2, "V": 7.1, "O": 13.4}}, "ground_state": {"method": "r²SCAN", "program": "our DFT code", "energy_above_hull_meV_per_atom": 33, "magnetic_order": "none"}, "notes_on_the_results": {"notes": ["The remaining notes are on the crystal's structure and ground state.", "Such an estimate is often off by about 10 meV per atom. The estimate rests on a structure that a learned potential relaxed, and DFT didn't.", "Another structure of this formula, one from the Materials Project in space group P2_1/c, lies 27 meV per atom below the crystal."]}, "run_times": {"this_property": ["Our DFT code, r²SCAN single point with Bader charges (34 atoms, 96 k-points): 37 s on 16 vCPUs (AMD EPYC)."]}}